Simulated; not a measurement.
{"formula": "Ti2GeSi3", "space_group": "C222_1", "property": "dilute substitutional solute", "of": {"solute": "As"}, "method": {"name": "r²SCAN supercell, relaxed in a fixed cell and corrected for its strain", "program": "dft", "known_error": "In pure non-magnetic metals, plain r²SCAN missed 22 measured heats of solution by 0.13 eV on average and up to 0.5, 32 changes of volume by 0.6 Å³ and up to 3.8, with transition metals' the worst, and 18 bindings with a vacancy by 0.07 eV and up to 0.2, and all three heats at saturation were 0.3 to 0.7 eV too high; no compound was checked."}, "notes": ["One atom of As took the place of one of Ge or Si or Ti in a supercell of 48 atoms that repeats every 9.6 Å, and the atoms were relaxed in the fixed cell. Each of five unlike sites was calculated.", "No site between the atoms was calculated. Each relaxation kept its starting symmetry, so a lower form with less would have been missed. Zero-point motion and the entropy of vibrations are left out.", "An element's sites are numbered in the order in which the structure lists them."], "structure": {"cell": {"a": 4.843, "b": 8.335, "c": 8.581}, "sites": [["Ti", "4a", 0.2472, 0, 0], ["Ti", "4b", 0, 0.751, 0.25], ["Ge", "4b", 0, 0.4146, 0.25], ["Si", "4b", 0, 0.0873, 0.25], ["Si", "8c", 0.244, 0.1638, 0.4968]], "relaxed_in": "r²SCAN", "starting_structure": "an ordered model of a disordered alloy, made by putting other elements into a structure from the Materials Project or the Crystallography Open Database and relaxing it with the learned potential PET-OMat"}, "values": {"replaces": "Ge", "heat_of_solution_from_its_element_eV": -0.34, "chemical_potential_of_the_replaced_atom_for_that_heat_from_its_element_eV": 0.0, "heat_of_solution_at_saturation_eV": 0.23, "change_of_volume_Å3_per_solute_atom": -0.4}, "ground_state": {"method": "r²SCAN", "program": "dft", "energy_above_hull_meV_per_atom": 65, "magnetic_order": "none"}, "notes_on_the_results": {"notes": ["Its heat of solution on Ge is −0.34 eV, counted from black As (space group Cmce, not its usual form), so dissolving it gives off heat. That is for the growth of the host that favours the solute most, with a chemical potential, counted from the element at 0 K, of 0.00 eV for Ge, in equilibrium with solid TiSi₂ from the Materials Project and solid TiSi from the Materials Project. It would be −0.18 eV on Si2, −0.17 eV on Si1, 3.29 eV on Ti1 and 3.41 eV on Ti2, in the growth that favours each. At saturation the heat on Ge is 0.23 eV, with chemical potentials, counted from the elements at 0 K, of −0.58 eV for As and 0.00 eV for Ge, in equilibrium with elemental Ge, solid TiSi₂ from the Materials Project and solid TiAs from the Materials Project. The higher that is, the less dissolves. The host lies 65 meV per atom above its competing phases, which set the chemical potentials. Its own atoms' are on average that much higher, and one element's may be several times that, which would shift the heats.", "Relaxing moves the nearest atoms: 5 Ti by 0.03 Å inwards on average; 5 Si by 0.04 Å outwards on average. By the cell's stress and the host's bulk modulus, each atom of As would shrink the crystal by 0.4 Å³, or 2% of a mean atom's volume. No moment was put on the solute."]}, "run_times": {"this_property": ["Choice of a supercell: 3 s on 16 vCPUs (AMD EPYC).", "r²SCAN single point, 13 runs: from 13 s (12 atoms, 864 k-points) to 3.1 min (48 atoms, 6×6×6 k-mesh) on 16 vCPUs (AMD EPYC), summing to 18 min.", "r²SCAN relaxation in a fixed cell, 10 runs (48 atoms, 3×3×3 k-mesh): from 28 s (4 steps) to 77 s (9 steps) on 16 vCPUs (AMD EPYC), summing to 7.4 min.", "Together these used 6.7 vCPU-hours.", "Its runs, timed or not, include those on the perfect crystal, but not any shared ones behind its elements' energies and its competing phases."]}}